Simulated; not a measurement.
{"material": "amorphous C₄₃Si₃₉N₁₈ at 2.708 g/cm³", "family": "covalent amorphous films", "design": {"base": "C", "second": "N", "second_percent": 18, "third": "Si", "third_percent": 39, "fourth": null, "fourth_percent": 0, "packing": 96}, "nominal_atomic_percent": {"C": 43.0, "N": 18.0, "Si": 39.0}, "method": "One cell of this glass, which learned potentials quenched from the melt and DFT then relaxed. One cell's values scatter about the glass's. Springs hindered gas molecules from forming while it was hot, and where there is Si they also hinder any O from bonding to C or H. The density is an input. So fast a quench leaves far more dangling bonds than a real film has, and the composition may really crystallise or unmix. VASP then calculated the cells in r²SCAN+rVV10 at one k-point, without spin. A cell counts as relaxed if no force is over 0.15 eV/Å. A learned potential proposes how the ions follow a strain or a field, and directions in which it slides are pinned. That can leave one cell's modulus a fifth too high. The moduli are Voigt's averages, an upper bound. Neighbours are counted within 0.4 Å of the sum of their covalent radii but not across four-membered rings, and their means are over the atoms other than hydrogen. The mean bond length averages each kind of bond's median, and leaves out bonds to hydrogen. The formation energy is from the elements' crystals and molecules, whose runs had their own cutoff and k-meshes, with no correction. The electrons' responses are plain r²SCAN's. The spectrum is of independent electrons on a finer mesh, with the empty bands raised by HSE06's shift. The index is at 633 nm, from ε∞ in a finite field, with that spectrum's dispersion. A defect's absorption can pull a cell's index below √ε∞.", "check_against_measurements": {"summary": "Against measurements on deposited films, at their measured densities, this method's mean error, and its root-mean-square error in a change, were: Young's modulus 15% high and 31% (9 cases, and 4 with no value); index 31% high and 76% (10 cases, and 7 with no value); dielectric constant κ 4% low and 23% (13 cases, and 1 with no value). Over amorphous materials of all sorts, they were 1% high and 2% for 50 bond lengths, and 1% high and 13% for 53 coordination numbers. The index did no better than predicting no change. No formation energy or thermal conductivity was compared.", "properties": {"Young's modulus": {"bar": "missed, with an error in a change of 31%, against a bar of 22% and 143% for predicting no change", "least_change_taken_as_resolved": "37%"}, "dielectric constant κ": {"bar": "missed, with an error in a change of 23%, against a bar of 15% and 40% for predicting no change", "least_change_taken_as_resolved": "27%"}, "mean bond length": {"bar": "missed, with an error in a change of 2.7% among films, against a bar of 2% and 22% for predicting no change", "least_change_taken_as_resolved": "4%"}, "mean coordination number": {"bar": "missed, with an error in a change of 13% (15% among films), against a bar of 10% and 69% for predicting no change", "least_change_taken_as_resolved": "17%"}}, "failed": {"refractive index": "an error in a change of 76%, against a bar of 3.5% and 18% for predicting no change"}}, "atoms_in_the_cell": {"C": 43, "N": 18, "Si": 39}, "density_g_per_cm3": 2.708, "youngs_modulus_gpa": 239.356, "mean_coordination": 3.62, "mean_bond_length_angstrom": 1.798, "formation_energy_ev_per_atom": -0.026, "pressure_gpa": -0.76, "bulk_modulus_gpa": 157.648, "shear_modulus_gpa": 95.977, "failures": [], "structure_from_the_learned_potential": {"cubic_cell_side_angstrom": 10.455, "positions_angstrom": {"C": [[1.355, 9.186, 8.941], [0.765, 2.248, 3.326], [7.952, 1.433, 1.27], [7.795, 5.96, 7.205], [2.369, 7.495, 0.823], [4.405, 7.199, 3.816], [0.071, 7.745, 1.762], [5.851, 3.442, 0.832], [8.599, 4.752, 7.413], [9.752, 4.31, 6.893], [10.129, 7.755, 0.457], [2.958, 0.194, 1.949], [1.571, 7.795, 1.905], [9.41, 1.116, 5.407], [5.816, 1.599, 5.956], [1.628, 3.72, 8.455], [4.297, 6.12, 4.641], [4.409, 2.961, 1.121], [6.188, 3.202, 3.551], [5.569, 6.84, 7.051], [4.877, 7.996, 9.485], [6.422, 5.613, 6.919], [6.856, 0.8, 0.373], [4.059, 1.87, 10.287], [7.021, 6.282, 4.02], [1.18, 9.513, 4.389], [5.858, 7.729, 8.373], [0.525, 9.191, 7.795], [8.977, 9.198, 5.786], [2.028, 10.306, 9.367], [3.836, 8.547, 3.918], [7.837, 8.683, 6.285], [0.014, 10.443, 7.329], [4.786, 9.161, 10.326], [1.621, 1.048, 8.793], [8.271, 8.78, 2.154], [9.412, 7.748, 2.842], [8.763, 2.241, 5.02], [9.47, 0.026, 6.327], [6.13, 4.36, 6.17], [6.679, 8.886, 2.473], [4.561, 0.428, 2.428], [0.555, 1.183, 7.906]], "N": [[2.678, 7.866, 6.484], [3.675, 0.05, 5.979], [7.219, 5.236, 9.685], [9.733, 4.855, 3.953], [5.46, 6.367, 1.257], [1.645, 4.182, 5.407], [3.486, 2.423, 4.153], [7.924, 4.944, 1.826], [0.026, 0.741, 0.972], [0.219, 6.875, 5.661], [3.179, 5.297, 10.32], [1.148, 6.578, 8.526], [6.437, 2.827, 8.544], [9.24, 2.92, 9.353], [1.737, 2.885, 0.638], [2.485, 4.614, 2.706], [3.274, 5.369, 7.412], [3.728, 2.734, 6.929]], "Si": [[1.152, 7.635, 9.875], [7.466, 6.777, 8.999], [2.421, 2.485, 9.549], [5.837, 2.164, 10.024], [3.835, 6.575, 6.387], [6.976, 2.722, 5.173], [10.191, 8.245, 4.61], [9.541, 3.141, 3.536], [2.538, 3.934, 6.866], [4.026, 6.814, 0.282], [8.611, 5.898, 3.107], [3.962, 1.695, 5.599], [4.675, 2.253, 2.863], [2.796, 9.168, 5.38], [5.34, 9.689, 3.711], [6.545, 5.089, 0.789], [8.43, 8.288, 0.194], [0.145, 5.127, 5.433], [9.168, 0.164, 2.127], [2.347, 9.12, 2.912], [2.286, 5.337, 8.829], [1.057, 7.534, 7.074], [5.795, 9.997, 1.181], [9.287, 1.499, 10.371], [5.92, 7.172, 2.737], [5.456, 2.944, 7.148], [7.843, 3.853, 8.849], [0.0, 3.009, 8.062], [3.434, 10.45, 0.122], [7.121, 7.094, 5.724], [6.732, 9.306, 7.699], [5.487, 10.292, 5.995], [5.741, 4.881, 4.419], [2.128, 3.493, 3.863], [1.378, 1.582, 1.691], [7.523, 3.164, 2.178], [2.889, 4.109, 1.201], [0.177, 0.628, 4.051], [7.902, 10.29, 9.502]]}}, "structure_relaxed_by_dft": {"cubic_cell_side_angstrom": 10.455, "positions_angstrom": {"C": [[1.348, 9.204, 8.914], [0.771, 2.194, 3.444], [7.926, 1.436, 1.311], [7.819, 5.96, 7.228], [2.358, 7.538, 0.784], [4.419, 7.184, 3.817], [0.064, 7.718, 1.722], [5.878, 3.433, 0.861], [8.604, 4.741, 7.434], [9.75, 4.294, 6.897], [10.129, 7.771, 0.417], [2.948, 0.201, 1.985], [1.573, 7.779, 1.896], [9.163, 1.207, 5.566], [5.825, 1.623, 5.971], [1.609, 3.729, 8.493], [4.284, 6.099, 4.633], [4.394, 2.957, 1.157], [6.192, 3.231, 3.555], [5.562, 6.816, 7.087], [4.852, 8.025, 9.451], [6.426, 5.624, 6.93], [6.874, 0.795, 0.35], [4.044, 1.88, 10.315], [7.044, 6.285, 4.023], [1.205, 9.463, 4.376], [5.89, 7.726, 8.355], [0.58, 9.224, 7.718], [9.018, 9.195, 5.668], [2.01, 10.32, 9.36], [3.857, 8.538, 3.923], [7.907, 8.703, 6.269], [0.099, 0.017, 7.254], [4.789, 9.2, 10.258], [1.62, 1.066, 8.786], [8.266, 8.766, 2.122], [9.408, 7.709, 2.806], [8.724, 2.312, 5.044], [9.578, 0.054, 6.156], [6.138, 4.377, 6.177], [6.672, 8.894, 2.439], [4.56, 0.413, 2.416], [0.562, 1.209, 7.876]], "N": [[2.692, 7.847, 6.472], [3.708, 0.032, 5.975], [7.196, 5.237, 9.669], [9.73, 4.818, 3.955], [5.454, 6.387, 1.226], [1.642, 4.157, 5.446], [3.504, 2.412, 4.178], [7.913, 4.945, 1.811], [0.014, 0.736, 1.056], [0.22, 6.85, 5.636], [3.15, 5.302, 10.354], [1.13, 6.585, 8.507], [6.438, 2.812, 8.555], [9.234, 2.925, 9.396], [1.716, 2.873, 0.69], [2.452, 4.593, 2.749], [3.282, 5.361, 7.44], [3.72, 2.722, 6.966]], "Si": [[1.145, 7.659, 9.839], [7.448, 6.788, 9.012], [2.405, 2.491, 9.588], [5.832, 2.163, 10.042], [3.837, 6.548, 6.38], [6.933, 2.799, 5.187], [10.218, 8.196, 4.546], [9.538, 3.118, 3.485], [2.528, 3.922, 6.909], [4.001, 6.821, 0.268], [8.62, 5.872, 3.089], [3.972, 1.692, 5.63], [4.679, 2.245, 2.874], [2.819, 9.155, 5.374], [5.351, 9.694, 3.683], [6.527, 5.09, 0.773], [8.433, 8.309, 0.167], [0.146, 5.095, 5.435], [9.126, 0.156, 2.155], [2.385, 9.082, 2.897], [2.276, 5.343, 8.851], [1.07, 7.52, 7.035], [5.806, 10.02, 1.137], [9.281, 1.512, 10.439], [5.92, 7.181, 2.718], [5.442, 2.948, 7.175], [7.834, 3.844, 8.864], [10.443, 3.024, 8.088], [3.398, 10.45, 0.169], [7.228, 7.068, 5.716], [6.768, 9.324, 7.678], [5.521, 10.299, 5.962], [5.722, 4.9, 4.406], [2.134, 3.464, 3.913], [1.401, 1.558, 1.757], [7.47, 3.154, 2.139], [2.881, 4.104, 1.238], [0.193, 0.536, 4.046], [7.938, 10.306, 9.5]]}}, "run_times": ["melt and quenches on learned NEPs in LAMMPS, and an anneal on PET-MAD-S 1.6, 6 runs (100 atoms): 4,548 to 4,763 s each on 4 vCPUs (AMD EPYC).", "r²SCAN+rVV10 relaxation in VASP, 6 runs (100 atoms): 381 to 805 s each on 16 vCPUs (AMD EPYC).", "r²SCAN response to a field in VASP, 4 runs (100 atoms): 1,232 to 2,646 s each on 16 vCPUs (AMD EPYC).", "r²SCAN+rVV10 force constants in VASP, 4 runs (100 atoms): 436 to 599 s each on 16 vCPUs (AMD EPYC, Intel Xeon).", "r²SCAN+rVV10 elastic constants in VASP, 6 runs (100 atoms): 691 to 897 s each on 16 vCPUs (AMD EPYC, Intel Xeon).", "HSE06 levels in VASP, 4 runs (100 atoms): 82 to 111 s each on 16 vCPUs (AMD EPYC, Intel Xeon).", "r²SCAN optical spectrum in VASP, 4 runs (100 atoms): 312 to 583 s each on 16 vCPUs (AMD EPYC, Intel Xeon)."]}